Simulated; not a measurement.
{"formula": "TlSrLaBr6", "space_group": "P-31c", "property": "band gap", "method": {"name": "HSE06, without phonons or spin–orbit coupling, but for the values that name the coupling", "program": "dft", "known_error": "In our tests on ten halides of Tl or Pb, HSE06 without spin–orbit coupling missed the measured gap by 0.3 eV on average, either way."}, "notes": ["The change that spin–orbit coupling makes to the gap is from HSE06 made self-consistent with it.", "In our tests on five halides of Tl or Pb, HSE06's gap with the coupling was 0.4 to 1.0 eV narrower than the measured one."], "values": {"band_gap_eV": 4.56, "gap_type": "indirect", "valence_top_at": "Γ", "conduction_bottom_at": "M", "least_direct_gap_eV": 4.76, "least_direct_gap_at": "Γ", "band_gap_with_spin_orbit_eV": 4.36, "least_direct_gap_with_spin_orbit_eV": 4.4}, "structure": {"cell": {"a": 7.787, "c": 13.344}, "sites": [["Tl", "2b", 0, 0, 0], ["Sr", "2c", "1/3", "2/3", 0.25], ["La", "2d", "2/3", "1/3", 0.25], ["Br", "12i", 0.0089, 0.3677, 0.6257]], "relaxed_in": "r²SCAN+rVV10", "starting_structure": "a calculated one from the Alexandria database"}, "ground_state": {"method": "r²SCAN+rVV10", "program": "dft", "energy_above_hull_meV_per_atom": 88, "band_gap_eV": 3.75, "band_gap_with_spin_orbit_eV": 3.64, "magnetic_order": "none"}, "run_times": {"this_property": ["HSE06 single point with band energies, 2 runs (18 atoms, 12 k-points): 11 s (bands at 1 k-point) and 16 s (bands at 2 k-points) on 16 vCPUs (AMD EPYC).", "HSE06+SOC single point with band energies (18 atoms, 12 k-points, bands at 1 k-point): 1.9 min on 32 vCPUs (Intel Xeon).", "Together these used 69 vCPU-minutes."]}}